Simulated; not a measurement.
{"formula": "CaTa2N4", "space_group": "Cmcm", "property": "quasiparticle band gap", "method": {"name": "G₀W₀ from r²SCAN, without phonons or spin–orbit coupling, but for the values that name the coupling", "program": "dft", "known_error": "In our tests on nine chalcogenides, nitrides and silicides of early transition metals, G₀W₀ from r²SCAN missed the measured gap by 0.15 eV on average, and was usually too wide."}, "notes": ["For the gap with spin–orbit coupling, each band edge is moved as the coupling moves it in r²SCAN.", "The DFT code gives the quasiparticle levels, and our own scripts extrapolate them in plane waves and k-points and interpolate them onto a denser mesh of k-points.", "Coordinates of k are in the reciprocal axes of the conventional cell."], "structure": {"cell": {"a": 3.086, "b": 10.281, "c": 10.485}, "sites": [["Ca", "4c", 0, 0.1107, 0.25], ["Ta", "8f", 0, 0.366, 0.0762], ["N", "4a", 0, 0, 0], ["N", "4c", 0, 0.4381, 0.25], ["N", "8f", 0, 0.258, 0.6088]], "relaxed_in": "r²SCAN", "starting_structure": "a calculated one from the Open Quantum Materials Database"}, "values": {"band_gap_eV": 1.13, "gap_type": "indirect", "valence_top_at": "Γ", "conduction_bottom_at": "zone-boundary point k = (0, 1, 0)", "least_direct_gap_eV": 1.58, "least_direct_gap_at": "near k = (0, 0.83, 0.28)", "numerical_error_eV": 0.06, "quasiparticle_weight_at_valence_top": 0.76, "quasiparticle_weight_at_conduction_bottom": 0.78, "gap_between_the_same_states_in_r²SCAN_eV": 0.64, "gap_between_the_same_states_with_bare_exchange_eV": 6.6, "band_gap_with_spin_orbit_eV": 1.13, "least_direct_gap_with_spin_orbit_eV": 1.58}, "ground_state": {"method": "r²SCAN", "program": "dft", "energy_above_hull_meV_per_atom": 0, "band_gap_eV": 0.64, "band_gap_with_spin_orbit_eV": 0.64, "magnetic_order": "none"}, "notes_on_the_results": {"notes": ["On 96 k-points, with the screening and the empty bands cut off at 100 eV, G₀W₀'s gap is an unconverged 0.89 eV. Extrapolating the mesh, from 48 and 96 points, changes that by 0.00 eV. Extrapolating the basis, by runs with harder PAW files and cutoffs of up to 260 eV on a coarser mesh, and by a remainder that is fitted to higher cutoffs in small cells, changes it by +0.24 eV. The numerical error is about ±0.06 eV, mostly from the basis.", "Spin–orbit coupling changes r²SCAN's gap by under 0.02 eV."]}, "run_times": {"this_property": ["G₀W₀@r²SCAN quasiparticle energies with their ground state, 3 runs (14 atoms): from 35 s (48 k-points, 434 bands, 100 eV screening cutoff) to 71 s (96 k-points, 434 bands, 100 eV screening cutoff) on 16 vCPUs (Intel Xeon), summing to 2.8 min.", "G₀W₀@r²SCAN quasiparticle energies with their ground state, 3 runs (14 atoms, 6 k-points): from 6 s (434 bands, 100 eV screening cutoff) to 25 s (885 bands, 165 eV screening cutoff) on 4 vCPUs (AMD EPYC), summing to 44 s.", "r²SCAN single point with band energies, 2 runs (14 atoms, 180 k-points): 7 s (bands at 1 k-point) and 9 s (bands at 25 k-points) on 4 vCPUs (AMD EPYC).", "r²SCAN+SOC single point with band energies (14 atoms, 96 k-points, with a search for the band edges over many further k-points): 22 s on 16 vCPUs (Intel Xeon).", "Together these used 54 vCPU-minutes."]}}